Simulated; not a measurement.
{"formula": "K2C5O9N8", "space_group": "P-1", "property": "spin–orbit splittings at the band edges", "method": {"name": "r²SCAN with spin–orbit coupling", "program": "dft", "known_error": "In our tests on 11 semiconductors with no atom heavier than tellurium, r²SCAN's split-off energies were typically 5% under the measured ones (in Carrier and Wei, arXiv:cond-mat/0403409), while its gaps are usually too narrow, and its spin splittings have had only one test against measurement (Sakano et al., arXiv:1205.3005)."}, "notes": ["The bands, and so the gap, were made self-consistent with spin–orbit coupling, with no atom moved.", "The crystal has an inversion, which with time reversal keeps every level twofold, so no band's spins are split.", "Coordinates of k are in the reciprocal axes of the conventional cell.", "The remaining notes are on the crystal's structure and ground state.", "The gap in r²SCAN is typically 20 to 30% too narrow, by our tests."], "values": {"r²SCAN_gap_without_the_coupling_eV": 2.72, "r²SCAN_gap_with_the_coupling_eV": 2.72, "valence_top_at": "zone-boundary point k = (0, 0.5, 0)", "conduction_bottom_at": "zone-boundary point k = (0.5, 0, −0.5)", "valence_spin_splitting_meV": 0, "valence_spin_splitting_coefficient_α_eV_Å": 0, "conduction_spin_splitting_meV": 0, "conduction_spin_splitting_coefficient_α_eV_Å": 0}, "structure": {"cell": {"a": 7.305, "b": 7.602, "c": 12.692, "alpha": 96.14, "beta": 95.22, "gamma": 117.52}, "sites": [["K", "2i", 0.0193, 0.1979, 0.3212], ["K", "2i", 0.176, 0.82, 0.0293], ["C", "2i", 0.2843, 0.3479, 0.6369], ["C", "2i", 0.2957, 0.3863, 0.75], ["C", "2i", 0.4139, 0.2926, 0.5764], ["C", "2i", 0.4247, 0.3741, 0.8392], ["C", "2i", 0.4751, 0.8017, 0.5515], ["O", "2i", 0.0433, 0.4266, 0.66], ["O", "2i", 0.0841, 0.4854, 0.8428], ["O", "2i", 0.1425, 0.1037, 0.8701], ["O", "2i", 0.2441, 0.4829, 0.0636], ["O", "2i", 0.2622, 0.989, 0.2681], ["O", "2i", 0.3093, 0.3473, 0.1943], ["O", "2i", 0.3348, 0.7534, 0.4613], ["O", "2i", 0.4306, 0.2129, 0.982], ["O", "2i", 0.4706, 0.9648, 0.81], ["N", "2i", 0.1351, 0.3713, 0.5855], ["N", "2i", 0.148, 0.4385, 0.7655], ["N", "2i", 0.3337, 0.2264, 0.901], ["N", "2i", 0.3637, 0.2237, 0.4686], ["N", "2i", 0.3662, 0.4808, 0.137], ["N", "2i", 0.4076, 0.8506, 0.6389], ["N", "2i", 0.4096, 0.689, 0.3767], ["N", "2i", 0.4529, 0.0562, 0.2713]], "relaxed_in": "r²SCAN", "starting_structure": "a measured one from the Crystallography Open Database"}, "ground_state": {"method": "r²SCAN", "program": "dft", "energy_above_hull_meV_per_atom": 773, "magnetic_order": "none"}, "notes_on_the_results": {"notes": ["Without the coupling, neither edge is a threefold level that lies clear of the other bands, so no split-off energy is given."]}, "run_times": {"this_property": ["r²SCAN+SOC single point with band energies (48 atoms, 18 k-points, with a search for the band edges over many further k-points): 31 s on 16 vCPUs (AMD EPYC)."]}}